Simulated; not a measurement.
{"step": "Ti(cyclo[CCHCHCHCHCH])* → Ti* + cyclo[CCHCHCHCHCH]*", "face": "γ-TiAl(110)", "about": "Part of a network of reactions for the thermal atomic layer deposition of TiAl on itself. The slab was cut from the crystal at rev-vdW-DF2's lattice (a = 2.808, c = 4.064 Å), and is 8.4 Å thick, with its lowest 57% of atoms held and Al outermost. Its indices are those of the usual four-atom cell, whose a is √2 times that one. In rev-vdW-DF2 it had the lowest surface energy, by only 1 to 3%, of 8 endings of 5 low-index faces that aren't polar, each in its smallest cell, at chemical potentials midway between those of the film's equilibria with its two neighbouring solids. In rev-vdW-DF2's tests of this slab with Cl, CO and an adatom, a finer k-mesh than the energies' moved an energy of adsorption by up to 0.02 eV (1.3%), a wider cell (where the site was the same) by 0.02 eV (1.4%), and more held layers by 0.09 eV (6.0%), where the percentages are of those energies' mean size. The film is taken to be this form of the crystal, though it may grow in another, or be amorphous. The clean slab has no moment in rev-vdW-DF2, but r²SCAN+rVV10 has a magnetic state that is 5 meV an atom lower, which isn't used.", "method": "Plane-wave PAW DFT in our DFT code. rev-vdW-DF2 made the structures and vibrations, from starts that learned potentials proposed, and r²SCAN+rVV10, optB88-vdW and RPBE are single points on those structures. optB88-vdW is close kin to rev-vdW-DF2, so their agreement shows little, and RPBE has no dispersion, so it binds large fragments too weakly. A star marks what is adsorbed. Each fragment is alone in its cell on a clean face, where a film that grows is crowded and rough. Energies are electronic, with no zero-point energy unless they say so. The slab is Al48Ti36, with its lowest 48 atoms held, in a cell of 1.37 nm² by 27.5 Å, with a dipole correction. Its k-mesh is 2×2 shifted for structures and 3×3 for energies, which are extrapolated from a Gaussian smearing of 0.2 eV. Each energy had a search for lower electronic states. rev-vdW-DF2's also tested for a magnet, and the other methods have spin only where it found one. Wavenumbers are with the slab held still, so by the reduced mass the stretch of a bond to one of its atoms is too low, by up to about half where that atom is much the lighter. Reactants and products are each at their lowest found, and apart, from runs that aren't among those timed here. Atoms count as bonded within 1.22 times the sum of their covalent radii plus 0.1 Å, and hollows of different stacking aren't told apart.", "search": "The learned potential PET-MAD began 32 scans, and refined the lowest, which it also tried at 24 other places. Another learned potential climbed from 32 copies of the lowest tops. DFT tried 3 of the lowest paths, and a lower one may exist. Moves between sites and conformers are taken to be faster than the step. One calculator jumped between all these structures, which is the likely cause of any warning on its trajectory's energy.", "known_errors": ["Against 15 barriers of small molecules on Ru, Rh, Ir and NiAl, derived from measurements (three are those of functionals that match molecular beams, one of them RPBE), the mean absolute error was 0.41 eV (46% of the mean size) in rev-vdW-DF2, 0.50 (55%) in r²SCAN+rVV10, 0.35 (39%) in optB88-vdW and 0.16 (18%) in RPBE. On average rev-vdW-DF2 put the 7 from the gas 0.56 eV (77%) too low, the 5 splittings on the surface 0.29 eV (31%) too low and the 3 recombinations 0.28 eV (22%) too high. In rev-vdW-DF2, 29 differences between them of over 0.2 eV (0.87 on average) were 58% off, and 86% had the right sign. So rev-vdW-DF2 missed our pass mark (0.2 eV and 25%, with differences under 50% off and 85% right in sign). RPBE met it. Trends between faces are barely tested. No measured case had a halogen, a precursor or a large ligand, or was on Mo or a silicide.", "In all 26 whole reactions that were checked against tabulated enthalpies (of metal halides, carbonyls and RuO₄), all four methods put the way from the gaseous precursor to the film too far uphill, by a mean 1.6 to 1.9 eV a molecule (47% to 57% of the mean size). Their spread doesn't show this error, and how it's shared among the steps is unknown.", "A random 162 steps were searched again on PET-MAD alone, about three times as hard and from another seed. In rev-vdW-DF2 its top was over 0.1 eV lower (about 14% of a typical barrier) in 24, and that much higher in 11. Only 10 of the lower ones were converged saddles that lead to the products, and those were at most 0.5 eV lower.", "As a test of the program alone, VASP made r²SCAN+rVV10 single points on the same structures for 1099 steps of smaller fragments without spin. Its barriers differed from our DFT code's by a mean 0.004 eV (0.6% of their mean size), and by at most 0.03."], "outcome": "In DFT a rough band between a minimum of the reactants and one of the products showed no saddle above both, so the top is the highest minimum on it.", "top_above_the_reactants_eV": {"rev-vdW-DF2": 1.71, "r²SCAN+rVV10": 1.91, "optB88-vdW": 1.58, "RPBE": 1.2, "range": "0.71 eV, 44% of their mean size (0.33 eV without RPBE)"}, "reaction_energy_eV": {"rev-vdW-DF2": 1.77, "r²SCAN+rVV10": 1.97, "optB88-vdW": 1.68, "RPBE": 1.46, "range": "0.51 eV, 30% of their mean size (0.29 eV without RPBE)", "signs": "agree"}, "rates": {"about": "By transition-state theory, at kT/h over the highest in free energy of the top and the two sides, with no tunnelling, diffusion or count of equivalent paths. Where two fragments meet, a constant is per site, and is to be multiplied by both coverages. The adsorbate's atoms vibrate harmonically on a rigid slab, with imaginary modes and those under 50 cm⁻¹ raised to that, which understates the entropy of what is loosely bound.", "°C": [200, 300, 400], "forward": {"rev-vdW-DF2_zero_point_change_to_the_top_eV": 0.0, "rev-vdW-DF2_prefactor_over_the_top_at_300_°C_per_s": "2.4e+14", "log10_rate_constant_per_s": {"rev-vdW-DF2": [-4.7, -1.3, 1.1], "r²SCAN+rVV10": [-6.9, -3.1, -0.4], "optB88-vdW": [-3.8, -0.6, 1.7], "RPBE": [-1.4, 1.4, 3.4], "range": [5.5, 4.5, 3.8], "range_without_RPBE": [3.1, 2.5, 2.1]}}, "backward": "In every method its free energy only falls, so it's at the theory's ceiling of kT/h, about 1e13 per s."}, "in_rev-vdW-DF2": {"apart": {"Ti(cyclo[CCHCHCHCHCH])*": "Ti to 4 Al and 1 Ti; C to 1 Al", "Ti*": "Ti to 4 Al and 1 Ti", "cyclo[CCHCHCHCHCH]*": "C to 2 Al"}, "along_the_path": {"before": {"eV_against_the_top_on_the_structures_mesh": -1.26, "parting_Ti1–C11_Å": 2.35, "bonded": "Ti to 4 Al and 2 Ti; C to 2 Al; C to 1 Al"}, "top": {"eV_against_the_top_on_the_structures_mesh": 0.0, "parting_Ti1–C11_Å": 4.18, "bonded": "Ti to 4 Al and 1 Ti; C to 1 Al"}, "after": {"eV_against_the_top_on_the_structures_mesh": 0.0, "parting_Ti1–C11_Å": 4.18, "bonded": "Ti to 4 Al and 1 Ti; C to 1 Al"}}, "at_the_top": {"bonds_to_the_slab_Å": {"Ti1–Ti(s)": [2.44], "Ti1–Al(s)": [2.73, 2.74, 2.75, 2.75], "C2–Al(s)": [2.0]}, "own_bonds_Å": {"C2–C3": 1.41, "C3–C5": 1.4, "C5–C7": 1.4, "C7–C9": 1.4, "C2–C11": 1.41, "C9–C11": 1.4}, "bader_charge_e": -0.27, "bader_charges_e": {"Ti1": 0.52, "C2": -0.63, "C3": -0.04, "C5": -0.03, "C7": -0.02, "C9": -0.03, "C11": -0.05}, "work_function_eV": {"clean": 4.29, "with_it": 4.16}, "d_band_centre_of_the_bonded_atoms_when_clean_eV": 1.13, "moment_of_the_cell_μB": 0.5, "largest_move_of_a_slab_atom_Å": 0.3, "wavenumbers_cm-1": "37 47 53 125 137 164 186 189 192 379 435 615 641 691 716 835 893 953 971 989 1014 1054 1060 1149 1173 1282 1321 1410 1457 1551 1562 2995 3016 3063 3070 3093", "structure_Å": "Ti1 0.00 0.00 1.03; C2 -2.01 -4.09 2.30; C3 -3.11 -4.52 3.07; H4 -4.00 -4.93 2.57; C5 -3.10 -4.44 4.46; H6 -3.96 -4.78 5.04; C7 -1.98 -3.93 5.13; H8 -1.97 -3.87 6.22; C9 -0.88 -3.50 4.39; H10 0.01 -3.11 4.90; C11 -0.90 -3.58 2.99; H12 -0.02 -3.25 2.43; Ti(s) 0.03 0.03 -1.42; Al(s) 2.13 -1.39 0.02; Al(s) -2.13 -1.34 -0.02; Al(s) 2.14 1.41 0.02; Al(s) -2.12 1.42 0.02; Al(s) -2.05 -4.19 0.30"}}, "notes": ["Another path has a saddle in rev-vdW-DF2, at +0.89 eV from this top.", "In rev-vdW-DF2, r²SCAN+rVV10, optB88-vdW, RPBE the top lies below the reactants or the products, so the barrier is only the rise to the higher of those."], "doubts": ["Some of these results are doubtful; see the notes after them."], "notes_on_the_results": {"doubts": ["Ti* has a moment, but r²SCAN+rVV10 would make the whole slab a magnet. So that method ran without spin, and its energy includes rev-vdW-DF2's change with spin, of -0.03 eV.", "The top has a moment, but r²SCAN+rVV10 would make the whole slab a magnet. So that method ran without spin, and its energy includes rev-vdW-DF2's change with spin, of -0.04 eV.", "The top has a moment in RPBE that differs from rev-vdW-DF2's by over 2 μB, so that energy may include the slab's own magnetism."]}, "run_times": ["a search for a fragment's poses with the learned potential PET-MAD (96 atoms): 742 s on 16 vCPUs (AMD EPYC).", "a search for a step's saddles with the learned potential PET-MAD (96 atoms): 2,737 s on 16 vCPUs (Intel Xeon).", "rev-vdW-DF2 search for a saddle and its ends in our DFT code, with the learned potential PET-MAD choosing the steps, 2 runs (96 atoms): 988 to 5,487 s each on 16 vCPUs (AMD EPYC).", "rev-vdW-DF2 relaxation of a slab in our DFT code (84 atoms): 24 s on 16 vCPUs (AMD EPYC).", "rev-vdW-DF2 single point on a slab in our DFT code, with a search for lower electronic states, 4 runs (84 to 96 atoms): 22 to 759 s each on 16 vCPUs (AMD EPYC, Intel Xeon).", "r²SCAN+rVV10 single point on a slab in our DFT code, with a search for lower electronic states, 2 runs (84 to 96 atoms): 122 to 296 s each on 16 vCPUs (AMD EPYC, Intel Xeon).", "optB88-vdW single point on a slab in our DFT code, with a search for lower electronic states, 2 runs (84 to 96 atoms): 37 to 369 s each on 16 vCPUs (AMD EPYC).", "RPBE single point on a slab in our DFT code, with a search for lower electronic states, 2 runs (84 to 96 atoms): 27 to 508 s each on 16 vCPUs (AMD EPYC, Intel Xeon).", "searches for saddles and their ends with a learned potential, and not DFT (96 atoms): 11 s on one shared H100.", "rev-vdW-DF2 force constants of an adsorbate by finite differences in our DFT code, 2 runs (96 atoms): 1,396 to 1,754 s each on 16 vCPUs (AMD EPYC, Intel Xeon)."]}